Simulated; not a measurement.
{"formula": "BiSb3Se6", "space_group": "P2_1/m", "property": "relaxed structure and formation energy", "method": {"name": "r²SCAN+rVV10", "program": "dft", "known_error": "On compounds with a large volume per atom in our tests, it missed measured formation enthalpies by 0.06 eV per atom and volumes by 1.7% on average. Its competing phases and elements may have used any of our builds. Put on one zero, their energies agreed within 0.13 meV per atom in nine of ten, but about one magnetic run in fifty ended in another state."}, "notes": ["A learned potential took the relaxation's first steps, and DFT finished it. No distortion of lower symmetry was looked for, except any that an order of spins or orbitals brings, so the crystal may be unstable against one.", "The values with spin–orbit coupling rest on a further run, with no atom moved. All the others leave it out. In our tests on four compounds of Pb, formation energies lay 0.12 eV per atom below measured enthalpies on average without the coupling, and 0.03 below with it.", "The hull is built from a list of measured and predicted phases of these elements, in the same method. Most of those were relaxed by a learned potential and then loosely by DFT, which in a few left the potential's cell as it was.", "Without spin–orbit coupling, which lowers free atoms of Tl, Pb, Bi and Po, the cohesive energy is too high.", "A label such as Sb1 counts that element's sites, in the structure's order.", "The formation energy is relative to rhombohedral Bi, rhombohedral Sb and trigonal Se.", "Our list of phases has no other structure of this formula, so none was compared.", "Its band edges weren't searched for again with spin–orbit coupling, so its gap with that may be too wide. Its two gaps alone don't show whether spin–orbit coupling has inverted the bands.", "Without spin–orbit coupling, the gap in r²SCAN+rVV10 of a compound of Pb, Bi or Po can be far wider than the real one, as it is in PbTe and Bi₂Te₃.", "With spin–orbit coupling a gap in r²SCAN+rVV10 is usually too narrow, unless the bands are inverted, so it needn't be nearer the real one than the gap without."], "caution": "Some of these results are doubtful; see the notes after them.", "values": {"formation_energy_eV_per_atom": -0.303, "energy_above_hull_meV_per_atom": 23, "cohesive_energy_eV_per_atom": 3.02, "band_gap_eV": 0.57, "gap_is_direct": false, "least_direct_gap_eV": 0.82, "density_g_per_cm3": 6.13, "volume_Å3_per_atom": 28.41, "magnetic_order": "none", "formation_energy_with_spin_orbit_eV_per_atom": -0.271, "band_gap_with_spin_orbit_eV": 0.33, "least_direct_gap_with_spin_orbit_eV": 0.55, "dimensions_of_bonding": 3, "is_polar": false, "nearest_neighbours_Å": {"Sb–Se": 2.59, "Bi–Se": 2.82}, "neighbours": {"Bi": "6 Se (2 at 2.82, 1 at 2.86 and 3 at 3.16 Å) [2 more Se at 3.69 Å]", "Sb1": "6 Se at 2.78 to 2.98 Å [SbSe₆ octahedron, angles 84 to 100°]", "Sb2": "6 Se at 2.62 to 3.22 Å", "Sb3": "5 Se (1 at 2.59, 2 at 2.72 and 2 at 3.23 Å) [2 more Se at 3.59 Å]", "Se1": "3 Sb (2 at 2.72 and 1 at 2.87 Å)", "Se2": "2 Sb at 2.75 Å and 1 Bi at 2.86 Å", "Se3": "4 Sb (2 at 2.78, 1 at 2.89 and 1 at 3.22 Å)", "Se4": "3 Sb (1 at 2.62 and 2 at 3.07 Å) and 2 Bi at 3.16 Å", "Se5": "3 Sb (1 at 2.59 and 2 at 2.98 Å)", "Se6": "3 Bi (2 at 2.82 and 1 at 3.16 Å, the nearest two 91° apart) and 2 Sb at 3.23 Å"}, "shortest_distances_of_other_pairs_Å": {"Sb–Sb": 3.95}, "lowest_mixture_of_other_formulas": [{"formula": "Sb2Se3", "space_group": "Pnma", "share_of_atoms": 0.75, "formation_energy_eV_per_atom": -0.289, "structure_is_from": "the Materials Project"}, {"formula": "Bi2Se3", "space_group": "R-3m", "share_of_atoms": 0.25, "formation_energy_eV_per_atom": -0.439, "structure_is_from": "the Materials Project"}], "energy_above_that_mixture_meV_per_atom": 23}, "structure": {"cell": {"a": 11.912, "b": 4.034, "c": 12.282, "beta": 105.68}, "sites": [["Bi", "2e", 0.1757, 0.25, 0.4963], ["Sb", "2e", 0.3521, 0.25, 0.9323], ["Sb", "2e", 0.5865, 0.25, 0.6448], ["Sb", "2e", 0.9426, 0.25, 0.1678], ["Se", "2e", 0.1313, 0.25, 0.9836], ["Se", "2e", 0.2521, 0.25, 0.2946], ["Se", "2e", 0.5859, 0.25, 0.9066], ["Se", "2e", 0.6128, 0.25, 0.4397], ["Se", "2e", 0.7589, 0.25, 0.2428], ["Se", "2e", 0.975, 0.25, 0.6204]], "relaxed_in": "r²SCAN+rVV10", "before_relaxation": {"source": "a calculated one from the Alexandria database", "space_group": "P2_1/m", "cell": {"a": 12.003, "b": 4.092, "c": 12.593, "beta": 106.14}, "sites": [["Bi", "2e", 0.1741, 0.25, 0.4892], ["Sb", "2e", 0.3534, 0.25, 0.936], ["Sb", "2e", 0.5851, 0.25, 0.6434], ["Sb", "2e", 0.9397, 0.25, 0.1679], ["Se", "2e", 0.1283, 0.25, 0.9814], ["Se", "2e", 0.2518, 0.25, 0.2942], ["Se", "2e", 0.581, 0.25, 0.9032], ["Se", "2e", 0.6133, 0.25, 0.4412], ["Se", "2e", 0.7513, 0.25, 0.235], ["Se", "2e", 0.9797, 0.25, 0.6219]]}}, "notes_on_the_results": {"notes": ["With a gap as narrow as this crystal's, r²SCAN+rVV10 can put the wrong valley lowest, as it does in Ge.", "Through its 6 Se, Bi shares edges with 4 Bi and 4 Sb, and corners with 6 Sb. Through its 6 Se, Sb1 shares edges with 6 Sb, and corners with 3 Sb (Sb–Se–Sb 112 to 130°). Through its 6 Se, Sb2 shares edges with 3 Bi and 4 Sb, and corners with 2 Bi and 3 Sb (Sb–Se–Sb 112 to 130°). Through its 5 Se, Sb3 shares edges with 1 Bi and 4 Sb, and corners with 4 Bi.", "No moments survive from a start with parallel spins.", "The band gap is indirect, from a point near k = (0.5, 0.15, −0.47) to a point near k = (0.23, 0, −0.07). The least direct gap lies at a point near k = (0.3, 0, −0.13). Here k is in the reciprocal axes of the conventional cell."]}, "run_times": {"relaxation_and_ground_state": ["The learned potential PET-MAD, first guess at the structure, which DFT may not use (20 atoms): 14 s on 4 vCPUs (AMD EPYC).", "r²SCAN+rVV10 single point, 2 runs (20 atoms): 14 s (24 k-points) and 37 s (18 k-points, spin-polarised) on 4 vCPUs (Intel Xeon).", "r²SCAN+rVV10 relaxation, 2 runs (20 atoms): 56 s (72 k-points, 2 steps) and 3.9 min (36 k-points, 11 steps) on 4 vCPUs (Intel Xeon).", "r²SCAN+rVV10 single point with band energies, 3 runs (20 atoms, 48 k-points): from 31 s (bands at 43 k-points) to 94 s (bands at 101 k-points) on 4 vCPUs, summing to 3.2 min.", "r²SCAN+rVV10+SOC single point with band energies (20 atoms, 24 k-points, bands at 15 k-points): 3.5 min on 16 vCPUs (Intel Xeon).", "Together these used 93 vCPU-minutes."]}}